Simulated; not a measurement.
{"formula": "PbCo2V2O8", "space_group": "I4_1cd", "property": "altermagnetism and spin splitting", "method": {"name": "r²SCAN+U (U = 2.3 eV on Co and 1 eV on V)", "program": "dft", "known_error": "Its classing of a given order agreed with a second analysis for all 137 antiferromagnets in our tests, and r²SCAN overstated the largest splitting by 40% in the one metal that we set against photoemission (Yang et al., arXiv:2405.12575)."}, "notes": ["These values belong to the calculated collinear order, which may well not be the real one, and another order would have others.", "The remaining notes are on the crystal's structure and ground state.", "In our tests on oxides, the gap in r²SCAN with a U missed measured ones by 0.5 eV on average, and was about as often too wide as too narrow.", "r²SCAN+U can choose the wrong magnetic order, or give one to a crystal that really has none."], "values": {"is_altermagnet": true, "largest_spin_moment_within_a_sphere_μB": 2.59, "wave_type": "d", "mean_splitting_in_the_top_1_eV_of_filled_states_eV": 0.022, "mean_splitting_in_the_bottom_1_eV_of_empty_states_eV": 0.015, "largest_splitting_in_those_filled_states_eV": 0.159, "is_clearly_below_other_sorts_of_order": false, "best_other_order_less_best_altermagnet_meV_per_magnetic_atom": 0.0}, "structure": {"cell": {"a": 12.371, "c": 8.479}, "sites": [["Pb", "8a", 0, 0, 0], ["Co", "16b", 0.1678, 0.1718, 0.333], ["V", "16b", 0.0795, 0.2634, 0.9644], ["O", "16b", 0.0018, 0.1758, 0.3657], ["O", "16b", 0.0049, 0.3528, 0.5608], ["O", "16b", 0.1569, 0.1874, 0.0925], ["O", "16b", 0.1606, 0.3292, 0.8284]], "relaxed_in": "r²SCAN+U (U = 2.3 eV on Co and 1 eV on V)", "starting_structure": "a calculated one from the Materials Project"}, "ground_state": {"method": "r²SCAN+U", "program": "dft", "energy_above_hull_meV_per_atom": 0, "magnetic_order": "antiferromagnetic"}, "notes_on_the_results": {"notes": ["In the calculated order, spins are opposed in all of the Co–Co pairs at 2.90 Å. The real crystal's pattern can be another.", "It is an altermagnet, of d-wave type. No translation or inversion takes one spin's atoms to the other's, but a fourfold screw rotation does. So the two spins' bands are split, with a sign that changes across two surfaces through Γ. Of the orders that were searched, the best that isn't an altermagnet lies 3.5 meV per Co higher. That compares the best order of each sort on the structure and k-points of the search's rougher runs, and so leaves out what each gains by relaxing. An order that alternates from cell to cell is no altermagnet. For each of the 3 distinct ways to double the cell, the one that is most like this order was also run, with no atom moved from this order's own relaxed structure. The lowest of those, which alternates across the (100) planes, lies within 0.5 meV per Co of it, which is too close to rank. The energy that is given for the best other order counts the lowest of the doubled cells too.", "The splittings leave out spin–orbit coupling, and are between each band and the same band of the other spin at its k-point. A mean splitting is over a mesh of 251 k-points that is skewed to keep off the planes where symmetry allows no splitting. The largest splitting found in the top 1 eV of the filled states is 0.16 eV, between −1.11 and −0.95 eV from the valence top, at the zone-boundary point k = (0.5, 0.5, 0). Bands are paired in order of energy, which understates a splitting where they cross. Here k is in the reciprocal axes of the conventional cell."]}, "run_times": {"this_property": ["r²SCAN+U single point with band energies (52 atoms, 81 k-points, bands at 125 k-points, spin-polarised): 3.0 min on 16 vCPUs (AMD EPYC).", "r²SCAN+U single point, 4 runs (spin-polarised): from 24 s (52 atoms, 32 k-points) to 5.0 min (104 atoms, 16 k-points) on 16 vCPUs, summing to 10 min.", "Together these used 3.5 vCPU-hours."]}}